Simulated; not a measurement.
{"material": "amorphous Ga₀.₉Mg₀.₁O₁.₄₅ on Ge", "family": "amorphous insulators on silicon, germanium and other cubic channels", "design": {"channel": "Ge", "host": "Ga", "guest": "Mg", "share": 0.1, "nitrogen": 0}, "what": "one periodic stack of amorphous Ga₀.₉Mg₀.₁O₁.₄₅ and Ge(001), with two interfaces", "formula": "Ga56Mg6Ge88O106", "method": "A stack is periodic, with two abrupt interfaces on Ge(001), and has no native oxide, interlayer, hydrogen or fixed charge. The insulator has just enough extra anions to take the electrons of the faces' cut bonds. The insulator was melted and quenched between the faces by the learned potential PET-MAD, with every mass set to 25 u, under restraints that keep the channel whole, its back bonds free of anions, the anions apart and the film unpolarised. Then r²SCAN relaxed it for up to about eight steps at one k-point, with the channel's inner planes held, and lined up the two sides by the potentials at their atoms. The insulator's edges are medians over 6 cells of the glass alone, which PET-MAD quenched and r²SCAN relaxed. They are from PBE0 with 1/ε∞ of exact exchange, in one snapshot of PET-MAD's zero-point and 300 K vibrations. The channel's edges are HSE06's at r²SCAN's lattice, with the valence edge raised as spin–orbit coupling raises r²SCAN's. The code is our DFT code, but for the channel's lattice and spin–orbit shift and the glass's ε∞, which are VASP's.", "check_against_measurements": {"summary": "This method failed its check, against internal photoemission from one group on 12 channels and photoemission from seven groups on silicon. Between channels, a change in the insulator's conduction edge over the channel's valence edge was 0.68 eV off (root mean square), where 0.5 was allowed and predicting no change gives 0.70. A change of insulator was 0.69 eV off for electrons, against 0.64, and 0.87 for holes, against 0.92. Without silica, both were about twice as far off as predicting no change. Against internal photoemission, the conduction edges of insulators other than silica lay 0.5 eV too low on silicon, on average, and 0.5 eV too high on germanium. Barriers for holes were 0.7 eV too high on average, and Al₂O₃'s and HfO₂'s on silicon 0.9 to 2.3 eV too high. Nine of the alloy channels weren't compared, SiGe among them. The channel's gap, which the barrier for electrons subtracts, is unchecked, as are the density, the permittivity and the bonds.", "properties": {}}, "caveats": ["The potential feels no long-range field, and it sets where the ions near the interface end up, and so the interface's dipole. Melting eight pairs again in r²SCAN moved their mean barriers by up to 0.7 eV, and the standard errors leave that out.", "A stack has a gap if r²SCAN gives it over 0.3 eV at its one k-point. The others are averaged in, and the mean is unsound if they are the majority.", "By our own rule, a cell is partly crystallised if its cations' strongest Bragg peak is over half a perfect crystal's. Glassy ones have 0.15 to 0.4 of it, and some lie between.", "The hybrid's gaps of these glasses can miss those of real films by about 2 eV either way. Silica's is 9.9 eV against a measured 8.9 (Afanas'ev and Stesmans, 2000)."], "this_stack": {"electron_barrier_ev": 0.018, "hole_barrier_ev": 4.191, "r2scan_gap_at_one_k_point_ev": 0.487}, "mean_of_all_stacks": {"electron_barrier_ev": 0.499, "hole_barrier_ev": 3.71, "percent_with_a_gap": 90.0}, "partly_crystallised": false, "strongest_bragg_peak_of_the_cations": 0.139, "mean_atom_of_the_channel_faces": {"bonds_to_insulator_anions": 2.125, "bonds_to_insulator_cations": 0.062, "bonds_along_the_face": 0.0, "share_with_under_four_bonds": 0.0}, "largest_force_left_ev_angstrom": 0.258, "quench_ps": 14.4, "structure_from_learned_potential": {"lattice_angstrom": [[11.361, 0.0, 0.0], [0.0, 11.361, 0.0], [0.0, 0.0, 32.916]], "sites_fractional": [["Ge", 0.0313, 0.0322, 0.4321], ["Ge", 0.2523, 0.2307, 0.4358], ["Ge", 0.0222, 0.521, 0.4308], ["Ge", 0.2413, 0.7324, 0.4326], ["Ge", 0.5288, 0.0241, 0.4378], ["Ge", 0.7416, 0.2325, 0.4278], ["Ge", 0.5283, 0.5058, 0.4388], ["Ge", 0.7282, 0.7283, 0.4315], ["Ge", 0.1358, 0.3722, 0.3919], ["Ge", 0.385, 0.1227, 0.3907], ["Ge", 0.1307, 0.8776, 0.391], ["Ge", 0.3817, 0.6148, 0.3926], ["Ge", 0.625, 0.3729, 0.3888], ["Ge", 0.8861, 0.1271, 0.387], ["Ge", 0.6209, 0.8745, 0.3911], ["Ge", 0.8763, 0.6264, 0.3887], ["Ge", 0.0055, 0.2569, 0.3459], ["Ge", 0.2552, 0.0006, 0.347], ["Ge", 0.0017, 0.7547, 0.3467], ["Ge", 0.2538, 0.4991, 0.3471], ["Ge", 0.4994, 0.2513, 0.3458], ["Ge", 0.7517, 0.9985, 0.3472], ["Ge", 0.4973, 0.7489, 0.3476], ["Ge", 0.7513, 0.4995, 0.3462], ["Ge", 0.125, 0.125, 0.302], ["Ge", 0.375, 0.375, 0.302], ["Ge", 0.125, 0.625, 0.302], ["Ge", 0.375, 0.875, 0.302], ["Ge", 0.625, 0.125, 0.302], ["Ge", 0.875, 0.375, 0.302], ["Ge", 0.625, 0.625, 0.302], ["Ge", 0.875, 0.875, 0.302], ["Ge", 0.0, 0.0, 0.2589], ["Ge", 0.25, 0.25, 0.2589], ["Ge", 0.0, 0.5, 0.2589], ["Ge", 0.25, 0.75, 0.2589], ["Ge", 0.5, 0.0, 0.2589], ["Ge", 0.75, 0.25, 0.2589], ["Ge", 0.5, 0.5, 0.2589], ["Ge", 0.75, 0.75, 0.2589], ["Ge", 0.125, 0.375, 0.2157], ["Ge", 0.375, 0.125, 0.2157], ["Ge", 0.125, 0.875, 0.2157], ["Ge", 0.375, 0.625, 0.2157], ["Ge", 0.625, 0.375, 0.2157], ["Ge", 0.875, 0.125, 0.2157], ["Ge", 0.625, 0.875, 0.2157], ["Ge", 0.875, 0.625, 0.2157], ["Ge", 0.0, 0.25, 0.1726], ["Ge", 0.25, 0.0, 0.1726], ["Ge", 0.0, 0.75, 0.1726], ["Ge", 0.25, 0.5, 0.1726], ["Ge", 0.5, 0.25, 0.1726], ["Ge", 0.75, 0.0, 0.1726], ["Ge", 0.5, 0.75, 0.1726], ["Ge", 0.75, 0.5, 0.1726], ["Ge", 0.125, 0.125, 0.1294], ["Ge", 0.375, 0.375, 0.1294], ["Ge", 0.125, 0.625, 0.1294], ["Ge", 0.375, 0.875, 0.1294], ["Ge", 0.625, 0.125, 0.1294], ["Ge", 0.875, 0.375, 0.1294], ["Ge", 0.625, 0.625, 0.1294], ["Ge", 0.875, 0.875, 0.1294], ["Ge", 0.0077, 0.9957, 0.0847], ["Ge", 0.2399, 0.2565, 0.0867], ["Ge", 0.0054, 0.4971, 0.0833], ["Ge", 0.2542, 0.7471, 0.0856], ["Ge", 0.5068, 0.9934, 0.0882], ["Ge", 0.7499, 0.2533, 0.0851], ["Ge", 0.4976, 0.5038, 0.083], ["Ge", 0.7525, 0.7479, 0.0835], ["Ge", 0.1479, 0.3933, 0.0363], ["Ge", 0.3682, 0.1177, 0.0537], ["Ge", 0.1375, 0.8703, 0.0397], ["Ge", 0.3591, 0.6159, 0.0373], ["Ge", 0.6277, 0.3817, 0.0398], ["Ge", 0.8919, 0.1368, 0.0452], ["Ge", 0.6334, 0.8815, 0.0411], ["Ge", 0.8812, 0.6249, 0.0387], ["Ge", 0.9879, 0.2836, 0.9992], ["Ge", 0.2785, 0.9997, 0.0001], ["Ge", 0.0447, 0.7119, 0.9972], ["Ge", 0.2547, 0.5126, 0.9682], ["Ge", 0.5014, 0.2238, 0.0126], ["Ge", 0.7873, 0.9961, 0.0034], ["Ge", 0.4765, 0.7771, 0.0032], ["Ge", 0.7709, 0.4897, 0.992], ["O", 0.39, 0.2152, 0.6259], ["O", 0.315, 0.1472, 0.8096], ["Ga", 0.6339, 0.2215, 0.7843], ["Ga", 0.423, 0.0065, 0.5384], ["O", 0.9749, 0.561, 0.5612], ["O", 0.9281, 0.6176, 0.7103], ["O", 0.5852, 0.1043, 0.9921], ["O", 0.9849, 0.7692, 0.522], ["O", 0.0569, 0.7806, 0.9462], ["O", 0.1873, 0.2012, 0.8874], ["Ga", 0.3188, 0.1348, 0.7561], ["O", 0.1, 0.6241, 0.6259], ["Ga", 0.5303, 0.6008, 0.6494], ["Mg", 0.7849, 0.6066, 0.5736], ["Ga", 0.4129, 0.3657, 0.7051], ["O", 0.7773, 0.4133, 0.6642], ["Ga", 0.8609, 0.885, 0.67], ["Ga", 0.4294, 0.2762, 0.5208], ["O", 0.3896, 0.8563, 0.5567], ["O", 0.9558, 0.9989, 0.4758], ["O", 0.7945, 0.314, 0.4689], ["O", 0.0609, 0.16, 0.562], ["O", 0.8563, 0.9597, 0.7829], ["Mg", 0.9052, 0.3335, 0.825], ["O", 0.6281, 0.5298, 0.6112], ["O", 0.448, 0.6414, 0.547], ["O", 0.5522, 0.3944, 0.678], ["O", 0.5158, 0.6272, 0.7942], ["Ga", 0.8116, 0.6313, 0.8053], ["O", 0.7632, 0.1, 0.8766], ["Mg", 0.6172, 0.8595, 0.6659], ["Ga", 0.6513, 0.3795, 0.6303], ["O", 0.5688, 0.3581, 0.7615], ["O", 0.7885, 0.9705, 0.5408], ["O", 0.5152, 0.7396, 0.9514], ["O", 0.7465, 0.2206, 0.7106], ["Ga", 0.5783, 0.7144, 0.8395], ["Ga", 0.9352, 0.2167, 0.5872], ["O", 0.3695, 0.4832, 0.7419], ["O", 0.2825, 0.8881, 0.9012], ["O", 0.3658, 0.9887, 0.7374], ["O", 0.0651, 0.9635, 0.8329], ["O", 0.763, 0.4918, 0.7401], ["Ga", 0.1959, 0.4099, 0.8164], ["Ga", 0.4419, 0.8661, 0.9172], ["O", 0.179, 0.647, 0.5431], ["O", 0.0837, 0.3202, 0.7917], ["Ga", 0.9274, 0.4827, 0.7421], ["O", 0.1016, 0.4571, 0.8605], ["O", 0.6246, 0.0713, 0.7625], ["O", 0.5407, 0.4898, 0.8935], ["O", 0.1983, 0.1749, 0.7204], ["O", 0.3383, 0.1456, 0.5478], ["O", 0.7589, 0.7612, 0.6765], ["O", 0.2849, 0.3581, 0.67], ["O", 0.9471, 0.26, 0.8771], ["Ga", 0.0402, 0.6827, 0.6774], ["O", 0.8004, 0.2238, 0.5547], ["O", 0.9226, 0.5032, 0.7989], ["Ga", 0.2822, 0.2264, 0.9347], ["Ga", 0.0705, 0.2447, 0.7436], ["O", 0.2046, 0.3649, 0.589], ["Ga", 0.0435, 0.6172, 0.5101], ["Ga", 0.0588, 0.6025, 0.8321], ["Mg", 0.704, 0.8898, 0.7728], ["O", 0.326, 0.2863, 0.478], ["O", 0.8461, 0.8547, 0.8871], ["Ga", 0.7755, 0.8635, 0.5835], ["O", 0.5746, 0.8619, 0.7285], ["O", 0.7572, 0.9542, 0.6299], ["O", 0.8921, 0.1718, 0.6418], ["O", 0.7428, 0.5446, 0.9425], ["Ga", 0.3989, 0.2422, 0.8422], ["O", 0.8664, 0.3706, 0.9823], ["Ga", 0.9325, 0.8871, 0.9361], ["Ga", 0.5201, 0.0236, 0.7228], ["O", 0.5929, 0.2271, 0.5224], ["Ga", 0.6869, 0.1032, 0.5458], ["Ga", 0.3481, 0.3956, 0.6146], ["O", 0.2608, 0.8459, 0.6684], ["O", 0.4809, 0.0, 0.4874], ["O", 0.1942, 0.0926, 0.6342], ["Ga", 0.2057, 0.1846, 0.5812], ["Ga", 0.6829, 0.3727, 0.7141], ["Mg", 0.2673, 0.6737, 0.6485], ["Ga", 0.8231, 0.1033, 0.7518], ["O", 0.9881, 0.112, 0.7502], ["O", 0.1783, 0.564, 0.7935], ["O", 0.7319, 0.7142, 0.7662], ["Ga", 0.0773, 0.4775, 0.5945], ["O", 0.8755, 0.8737, 0.9869], ["Ga", 0.5352, 0.5058, 0.5404], ["O", 0.4033, 0.2609, 0.8961], ["Ga", 0.5201, 0.1242, 0.6219], ["O", 0.2042, 0.3821, 0.9394], ["O", 0.655, 0.2171, 0.6246], ["O", 0.67, 0.7518, 0.566], ["Ga", 0.4529, 0.6126, 0.9201], ["Ga", 0.1911, 0.7557, 0.9116], ["O", 0.3088, 0.7833, 0.4768], ["Ga", 0.9117, 0.1389, 0.9133], ["Ga", 0.9773, 0.8401, 0.851], ["Ga", 0.0829, 0.3227, 0.9008], ["O", 0.7893, 0.0646, 0.9519], ["O", 0.1255, 0.6349, 0.4512], ["O", 0.1349, 0.8608, 0.5896], ["O", 0.3506, 0.7365, 0.7442], ["Ga", 0.4926, 0.361, 0.9285], ["O", 0.1108, 0.5768, 0.9809], ["O", 0.42, 0.4895, 0.9581], ["O", 0.9736, 0.3647, 0.614], ["O", 0.36, 0.394, 0.8206], ["O", 0.6534, 0.1155, 0.4477], ["O", 0.8024, 0.0044, 0.7031], ["O", 0.5091, 0.7588, 0.6335], ["O", 0.0166, 0.846, 0.6676], ["Ga", 0.2787, 0.1922, 0.6698], ["O", 0.2832, 0.6317, 0.9284], ["O", 0.6408, 0.8633, 0.8296], ["O", 0.447, 0.3839, 0.5659], ["O", 0.5556, 0.0364, 0.5749], ["O", 0.2424, 0.0823, 0.9571], ["O", 0.6982, 0.4775, 0.5403], ["O", 0.7143, 0.6264, 0.8509], ["O", 0.5023, 0.4444, 0.4879], ["O", 0.7737, 0.7958, 0.4755], ["Ga", 0.5129, 0.7164, 0.7438], ["O", 0.0158, 0.2282, 0.9496], ["Ga", 0.9097, 0.3227, 0.6636], ["Ga", 0.8835, 0.8817, 0.5014], ["O", 0.5618, 0.2213, 0.8343], ["Ga", 0.7085, 0.9438, 0.8723], ["O", 0.0098, 0.0093, 0.9129], ["O", 0.1239, 0.8789, 0.7499], ["Ga", 0.6892, 0.2453, 0.8693], ["O", 0.1786, 0.6285, 0.6996], ["Mg", 0.1612, 0.0285, 0.8833], ["Ga", 0.2549, 0.6035, 0.7462], ["O", 0.4155, 0.2682, 0.9701], ["O", 0.7946, 0.2287, 0.7913], ["O", 0.5642, 0.0342, 0.668], ["O", 0.7555, 0.3867, 0.8573], ["O", 0.9748, 0.4981, 0.4806], ["O", 0.4667, 0.7318, 0.8785], ["O", 0.8821, 0.7501, 0.5982], ["Ga", 0.6313, 0.1031, 0.9395], ["Ga", 0.753, 0.6456, 0.7146], ["O", 0.3893, 0.8976, 0.9786], ["O", 0.5801, 0.6221, 0.7036], ["O", 0.3808, 0.5485, 0.635], ["O", 0.095, 0.7264, 0.8683], ["Ga", 0.0373, 0.7368, 0.579], ["Ga", 0.1516, 0.9284, 0.6378], ["Ga", 0.7465, 0.114, 0.6634], ["Ga", 0.4705, 0.4696, 0.7868], ["Ga", 0.2617, 0.8666, 0.7245], ["Ga", 0.5151, 0.7641, 0.5772], ["O", 0.4217, 0.2019, 0.7167], ["O", 0.9459, 0.7181, 0.8152], ["O", 0.5753, 0.9704, 0.9091], ["O", 0.6305, 0.2606, 0.9223], ["Ga", 0.7047, 0.5055, 0.8906], ["O", 0.99, 0.3578, 0.7122], ["Ga", 0.0215, 0.9688, 0.7779], ["O", 0.629, 0.6201, 0.4511], ["Ga", 0.3107, 0.728, 0.5285], ["Ga", 0.7262, 0.3332, 0.5177], ["O", 0.1429, 0.1278, 0.4512]]}, "structure_after_r2scan": {"lattice_angstrom": [[11.361, 0.0, 0.0], [0.0, 11.361, 0.0], [0.0, 0.0, 32.916]], "sites_fractional": [["Ge", 0.0219, 0.0248, 0.4283], ["Ge", 0.2327, 0.2251, 0.4341], ["Ge", 0.0228, 0.5169, 0.4269], ["Ge", 0.2391, 0.7362, 0.4289], ["Ge", 0.5351, 0.0253, 0.4397], ["Ge", 0.7412, 0.2347, 0.4298], ["Ge", 0.5165, 0.5057, 0.4399], ["Ge", 0.7335, 0.7127, 0.4386], ["Ge", 0.1329, 0.3689, 0.3891], ["Ge", 0.3823, 0.1226, 0.3932], ["Ge", 0.1276, 0.8768, 0.3885], ["Ge", 0.3807, 0.6166, 0.392], ["Ge", 0.6177, 0.3687, 0.3907], ["Ge", 0.8834, 0.1317, 0.3866], ["Ge", 0.6317, 0.8699, 0.3967], ["Ge", 0.8724, 0.622, 0.3887], ["Ge", 0.0028, 0.256, 0.3438], ["Ge", 0.2556, 0.0002, 0.3464], ["Ge", 0.998, 0.7516, 0.3458], ["Ge", 0.2544, 0.4988, 0.3459], ["Ge", 0.496, 0.2488, 0.3457], ["Ge", 0.7512, 0.9985, 0.3478], ["Ge", 0.5024, 0.7512, 0.3486], ["Ge", 0.7463, 0.4954, 0.3462], ["Ge", 0.125, 0.125, 0.302], ["Ge", 0.375, 0.375, 0.302], ["Ge", 0.125, 0.625, 0.302], ["Ge", 0.375, 0.875, 0.302], ["Ge", 0.625, 0.125, 0.302], ["Ge", 0.875, 0.375, 0.302], ["Ge", 0.625, 0.625, 0.302], ["Ge", 0.875, 0.875, 0.302], ["Ge", 0.0, 0.0, 0.2589], ["Ge", 0.25, 0.25, 0.2589], ["Ge", 0.0, 0.5, 0.2589], ["Ge", 0.25, 0.75, 0.2589], ["Ge", 0.5, 0.0, 0.2589], ["Ge", 0.75, 0.25, 0.2589], ["Ge", 0.5, 0.5, 0.2589], ["Ge", 0.75, 0.75, 0.2589], ["Ge", 0.125, 0.375, 0.2157], ["Ge", 0.375, 0.125, 0.2157], ["Ge", 0.125, 0.875, 0.2157], ["Ge", 0.375, 0.625, 0.2157], ["Ge", 0.625, 0.375, 0.2157], ["Ge", 0.875, 0.125, 0.2157], ["Ge", 0.625, 0.875, 0.2157], ["Ge", 0.875, 0.625, 0.2157], ["Ge", 0.0, 0.25, 0.1726], ["Ge", 0.25, 0.0, 0.1726], ["Ge", 0.0, 0.75, 0.1726], ["Ge", 0.25, 0.5, 0.1726], ["Ge", 0.5, 0.25, 0.1726], ["Ge", 0.75, 0.0, 0.1726], ["Ge", 0.5, 0.75, 0.1726], ["Ge", 0.75, 0.5, 0.1726], ["Ge", 0.125, 0.125, 0.1294], ["Ge", 0.375, 0.375, 0.1294], ["Ge", 0.125, 0.625, 0.1294], ["Ge", 0.375, 0.875, 0.1294], ["Ge", 0.625, 0.125, 0.1294], ["Ge", 0.875, 0.375, 0.1294], ["Ge", 0.625, 0.625, 0.1294], ["Ge", 0.875, 0.875, 0.1294], ["Ge", 0.0036, 0.9986, 0.0848], ["Ge", 0.2381, 0.2578, 0.0866], ["Ge", 0.0035, 0.4979, 0.0825], ["Ge", 0.2517, 0.7493, 0.0855], ["Ge", 0.5049, 0.9943, 0.0883], ["Ge", 0.7463, 0.256, 0.0848], ["Ge", 0.4933, 0.5069, 0.0831], ["Ge", 0.7496, 0.75, 0.0838], ["Ge", 0.1397, 0.387, 0.0341], ["Ge", 0.3645, 0.1174, 0.0538], ["Ge", 0.1315, 0.8726, 0.0398], ["Ge", 0.3533, 0.6177, 0.0367], ["Ge", 0.619, 0.3827, 0.0389], ["Ge", 0.8839, 0.1359, 0.0441], ["Ge", 0.6272, 0.8809, 0.0403], ["Ge", 0.8735, 0.625, 0.0386], ["Ge", 0.9762, 0.2802, 0.9974], ["Ge", 0.272, 0.001, 0.0006], ["Ge", 0.0337, 0.7156, 0.998], ["Ge", 0.2397, 0.507, 0.9702], ["Ge", 0.4938, 0.2234, 0.0116], ["Ge", 0.7765, 0.9976, 0.0031], ["Ge", 0.4679, 0.7782, 0.0035], ["Ge", 0.7623, 0.491, 0.9917], ["O", 0.3599, 0.1564, 0.6247], ["O", 0.2823, 0.1702, 0.8063], ["Ga", 0.6107, 0.2294, 0.7802], ["Ga", 0.4001, 0.0176, 0.5381], ["O", 0.956, 0.577, 0.5508], ["O", 0.9155, 0.6207, 0.7085], ["O", 0.5806, 0.1047, 0.992], ["O", 0.0159, 0.7866, 0.5162], ["O", 0.0435, 0.7819, 0.9462], ["O", 0.1746, 0.1936, 0.8872], ["Ga", 0.3019, 0.1486, 0.7532], ["O", 0.0502, 0.6111, 0.6213], ["Ga", 0.4918, 0.6033, 0.647], ["Mg", 0.7791, 0.6387, 0.5461], ["Ga", 0.384, 0.3639, 0.6996], ["O", 0.7454, 0.4202, 0.658], ["Ga", 0.8417, 0.8953, 0.6676], ["Ga", 0.4022, 0.2992, 0.5151], ["O", 0.3662, 0.8653, 0.5536], ["O", 0.9162, 0.9754, 0.4625], ["O", 0.7783, 0.329, 0.4696], ["O", 0.0215, 0.1588, 0.5536], ["O", 0.8387, 0.9645, 0.7811], ["Mg", 0.8794, 0.3355, 0.8226], ["O", 0.5674, 0.5218, 0.6056], ["O", 0.4321, 0.6512, 0.5458], ["O", 0.5235, 0.4066, 0.6758], ["O", 0.4958, 0.6346, 0.7906], ["Ga", 0.7946, 0.6256, 0.8024], ["O", 0.7469, 0.0989, 0.8741], ["Mg", 0.5962, 0.8548, 0.6645], ["Ga", 0.6159, 0.3821, 0.6269], ["O", 0.5615, 0.376, 0.7612], ["O", 0.7666, 0.9703, 0.5312], ["O", 0.5015, 0.7372, 0.9514], ["O", 0.7208, 0.229, 0.7083], ["Ga", 0.5611, 0.7128, 0.8379], ["Ga", 0.8932, 0.2114, 0.5793], ["O", 0.3434, 0.4879, 0.7358], ["O", 0.2691, 0.8862, 0.9019], ["O", 0.3532, 0.9995, 0.7399], ["O", 0.0466, 0.9607, 0.8321], ["O", 0.7457, 0.4969, 0.733], ["Ga", 0.1811, 0.4186, 0.8077], ["Ga", 0.4291, 0.8629, 0.9175], ["O", 0.1754, 0.6379, 0.54], ["O", 0.0765, 0.3411, 0.7767], ["Ga", 0.9095, 0.4794, 0.7373], ["O", 0.0894, 0.4556, 0.8538], ["O", 0.6122, 0.0749, 0.761], ["O", 0.5292, 0.4904, 0.8947], ["O", 0.1854, 0.176, 0.7127], ["O", 0.3051, 0.1506, 0.542], ["O", 0.7449, 0.767, 0.6737], ["O", 0.2719, 0.3474, 0.6591], ["O", 0.941, 0.2548, 0.8713], ["Ga", 0.0175, 0.6813, 0.6713], ["O", 0.7594, 0.2122, 0.5478], ["O", 0.8972, 0.4962, 0.7937], ["Ga", 0.2687, 0.2254, 0.9337], ["Ga", 0.0525, 0.2474, 0.7336], ["O", 0.1637, 0.3674, 0.5839], ["Ga", 0.0487, 0.6242, 0.5028], ["Ga", 0.0518, 0.6068, 0.8307], ["Mg", 0.6884, 0.8896, 0.7723], ["O", 0.292, 0.3008, 0.4754], ["O", 0.8308, 0.8537, 0.8867], ["Ga", 0.7512, 0.8824, 0.5782], ["O", 0.5596, 0.8653, 0.7278], ["O", 0.7405, 0.9595, 0.6271], ["O", 0.8611, 0.1767, 0.6361], ["O", 0.7387, 0.5431, 0.9413], ["Ga", 0.3774, 0.2541, 0.8393], ["O", 0.8529, 0.3682, 0.9838], ["Ga", 0.9182, 0.8885, 0.9357], ["Ga", 0.5058, 0.0262, 0.7223], ["O", 0.5572, 0.2416, 0.5174], ["Ga", 0.647, 0.0933, 0.5245], ["Ga", 0.3014, 0.4257, 0.6074], ["O", 0.2486, 0.8869, 0.6688], ["O", 0.504, 0.0091, 0.4936], ["O", 0.1349, 0.0998, 0.6259], ["Ga", 0.1666, 0.1879, 0.5709], ["Ga", 0.6571, 0.3804, 0.7101], ["Mg", 0.2518, 0.7218, 0.6397], ["Ga", 0.8023, 0.108, 0.7507], ["O", 0.9696, 0.1232, 0.7509], ["O", 0.1612, 0.5768, 0.7879], ["O", 0.7208, 0.7155, 0.7637], ["Ga", 0.0327, 0.4779, 0.5866], ["O", 0.8647, 0.8749, 0.9868], ["Ga", 0.5151, 0.5121, 0.5453], ["O", 0.3824, 0.2729, 0.8932], ["Ga", 0.5063, 0.1106, 0.6193], ["O", 0.188, 0.3799, 0.9376], ["O", 0.6233, 0.2217, 0.6248], ["O", 0.6474, 0.7638, 0.5657], ["Ga", 0.4366, 0.6104, 0.9206], ["Ga", 0.1773, 0.7535, 0.9125], ["O", 0.3011, 0.7901, 0.474], ["Ga", 0.8976, 0.1391, 0.9094], ["Ga", 0.961, 0.8363, 0.8505], ["Ga", 0.0722, 0.3184, 0.8977], ["O", 0.7776, 0.0612, 0.9501], ["O", 0.1242, 0.6359, 0.4467], ["O", 0.1485, 0.8198, 0.5989], ["O", 0.331, 0.7467, 0.7407], ["Ga", 0.478, 0.3596, 0.9275], ["O", 0.0979, 0.5795, 0.9818], ["O", 0.4041, 0.485, 0.9579], ["O", 0.9262, 0.3661, 0.6022], ["O", 0.3437, 0.4064, 0.8164], ["O", 0.6624, 0.114, 0.4555], ["O", 0.7908, 0.0154, 0.7009], ["O", 0.4771, 0.7652, 0.6316], ["O", 0.9945, 0.8494, 0.6622], ["Ga", 0.2412, 0.1823, 0.659], ["O", 0.2684, 0.6295, 0.9289], ["O", 0.6265, 0.861, 0.8287], ["O", 0.4067, 0.3915, 0.5643], ["O", 0.5389, 0.0364, 0.5705], ["O", 0.2279, 0.0843, 0.9586], ["O", 0.6779, 0.4855, 0.5383], ["O", 0.6952, 0.6202, 0.8478], ["O", 0.4751, 0.4542, 0.4899], ["O", 0.7926, 0.7401, 0.4881], ["Ga", 0.4918, 0.7226, 0.7409], ["O", 0.994, 0.2327, 0.9459], ["Ga", 0.8775, 0.3304, 0.6548], ["Ga", 0.8828, 0.8732, 0.5019], ["O", 0.5392, 0.2247, 0.8308], ["Ga", 0.6932, 0.9418, 0.8716], ["O", 0.9952, 0.0088, 0.9114], ["O", 0.1057, 0.8926, 0.7488], ["Ga", 0.6671, 0.2418, 0.8662], ["O", 0.1654, 0.6584, 0.6918], ["Mg", 0.1468, 0.0237, 0.8823], ["Ga", 0.2329, 0.6155, 0.739], ["O", 0.4074, 0.2595, 0.9678], ["O", 0.7714, 0.2312, 0.7898], ["O", 0.5561, 0.0328, 0.6681], ["O", 0.7405, 0.3823, 0.8582], ["O", 0.9797, 0.4968, 0.4771], ["O", 0.4532, 0.7294, 0.8782], ["O", 0.8717, 0.7764, 0.5805], ["Ga", 0.6195, 0.1002, 0.9389], ["Ga", 0.7383, 0.6509, 0.7114], ["O", 0.3829, 0.9004, 0.9785], ["O", 0.5582, 0.635, 0.6987], ["O", 0.3365, 0.5678, 0.6325], ["O", 0.0842, 0.7282, 0.8676], ["Ga", 0.0289, 0.7336, 0.5736], ["Ga", 0.1257, 0.9364, 0.6363], ["Ga", 0.7218, 0.1203, 0.6621], ["Ga", 0.449, 0.4783, 0.7807], ["Ga", 0.2447, 0.8829, 0.7243], ["Ga", 0.4931, 0.7775, 0.5751], ["O", 0.4184, 0.2207, 0.7235], ["O", 0.9279, 0.7101, 0.8164], ["O", 0.562, 0.9676, 0.9086], ["O", 0.6113, 0.2542, 0.9195], ["Ga", 0.6917, 0.5051, 0.8901], ["O", 0.9643, 0.3577, 0.7029], ["Ga", 0.0025, 0.978, 0.7777], ["O", 0.6212, 0.6145, 0.4542], ["Ga", 0.298, 0.7309, 0.525], ["Ga", 0.6968, 0.3378, 0.5167], ["O", 0.1287, 0.1188, 0.4523]]}, "definitions": "The barrier for holes is the channel's valence edge less the insulator's, and that for electrons is the insulator's conduction edge less the channel's. By our own rule, the glass's valence edge passes over one filled level for every 20 anions, which in oxides usually puts it 0.2 to 0.7 eV under the highest, and with nitrogen can put it further. Its conduction edge passes over up to as many empty levels that are spread over fewer than ten atoms.", "run_times": ["r²SCAN and HSE06 on the channel's crystal in our DFT code (8 atoms): 44 s on 16 vCPUs (Intel Xeon).", "melt, quench and vibrations of the glass with PET-MAD, 6 runs (125 atoms): 1,055 to 1,255 s each on 4 vCPUs (Intel Xeon).", "r²SCAN relaxation of the glass in our DFT code, 6 runs (125 atoms): 165 to 654 s each on 16 vCPUs (AMD EPYC, Intel Xeon).", "levels of the glass in our DFT code, once with HSE06 and twice with dielectric-dependent PBE0, 6 runs (125 atoms): 412 to 789 s each on 16 vCPUs (AMD EPYC, Intel Xeon).", "melt and quench of the insulator on the channel with PET-MAD, 10 runs (256 atoms): 844 to 1,543 s each on 16 vCPUs (AMD EPYC, Intel Xeon).", "r²SCAN relaxation of the stack in our DFT code, 10 runs (256 atoms): 254 to 946 s each on 16 vCPUs (AMD EPYC, Intel Xeon)."]}